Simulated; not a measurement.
{"formula": "Ba3V4O13", "space_group": "C2/c", "property": "relaxed structure and ground state", "method": {"name": "PBE+D3", "program": "dft", "in_general": "The crystal is relaxed with density functional theory in a plane-wave PAW code, using PBE+D3, with spin. That is PBE, a GGA functional, with the D3(BJ) correction for dispersion forces. DFT starts from a learned potential's guess (PET-MAD or PET-OMat) where that lies near the starting structure, and from the starting structure too where the guess goes far. A few collinear magnetic orders are tried wherever a moment survives, and the relaxation keeps the starting symmetry unless such an order lowers it. All this is at 0 K, for perfectly ordered crystals, without zero-point energy, spin–orbit coupling or a Hubbard U."}, "values": {"volume_Å3_per_atom": 16.9, "density_g_per_cm3": 4.05, "formation_energy_eV_per_atom": -2.744, "band_gap_eV": 2.99, "least_direct_gap_eV": 3.04, "magnetic_order": "none"}, "structure": {"cell": {"a": 15.903, "b": 8.884, "c": 10.253, "beta": 111}, "sites": [["Ba", "4e", 0, 0.0965, 0.25], ["Ba", "8f", 0.2025, 0.1735, 0.6895], ["V", "8f", 0.0898, 0.1947, -0.0025], ["V", "8f", 0.1104, 0.4742, 0.3643], ["O", "4e", 0, 0.4171, 0.25], ["O", "8f", 0.0209, 0.1585, 0.5452], ["O", "8f", 0.1081, 0.3963, -0.0071], ["O", "8f", 0.1295, 0.0991, 0.8886], ["O", "8f", 0.1438, 0.1385, 0.1649], ["O", "8f", 0.1629, 0.3164, 0.4364], ["O", "8f", 0.1671, 0.4533, 0.7715]], "relaxed_in": "PBE+D3", "starting_structure": "a measured one from the Crystallography Open Database", "before_relaxation": {"space_group": "C2/c", "cell": {"a": 16.1, "b": 8.947, "c": 10.173, "beta": 114.39}, "sites": [["Ba", "4e", 0, 0.1186, 0.25], ["Ba", "8f", 0.2056, 0.1639, 0.6982], ["V", "8f", 0.092, 0.1864, 0.0027], ["V", "8f", 0.1147, 0.4885, 0.3688], ["O", "4e", 0, 0.437, 0.25], ["O", "8f", 0.0202, 0.1669, 0.5463], ["O", "8f", 0.1273, 0.3801, 0.0062], ["O", "8f", 0.1277, 0.0811, 0.9004], ["O", "8f", 0.1455, 0.1336, 0.1771], ["O", "8f", 0.1645, 0.3283, 0.4408], ["O", "8f", 0.1674, 0.4442, 0.7731]]}}, "measured": ["Measured at an unlisted temperature: a = 16.100 Å, b = 8.947 Å, c = 10.173 Å and β = 114.39° (Gatehouse et al., Journal of Solid State Chemistry 71, 390, 1987; COD 1529972). The relaxed volume is 1.3% larger. In the measured cell, the relaxed fractional coordinates put the farthest atom 0.32 Å from its measured place."], "notes_on_the_results": {"notes": ["Relaxed Ba₃V₄O₁₃: space group C2/c, 40 atoms in the primitive cell, 16.90 Å³ per atom, 4.05 g/cm³", "Neighbours: Ba1 has 11 O at 2.68 to 3.26 Å. Ba2 has 8 O at 2.74 to 2.91 Å [1 more O at 3.61 Å]. V1 and V2 have 4 O at 1.66 to 1.82 Å [VO₄ tetrahedron, angles 106 to 113°]. O1 has 2 V at 1.80 Å (147° apart) and 1 Ba at 2.85 Å. O2 and O5 have 1 V at 1.69 to 1.70 Å and 3 Ba at 2.74 to 3.19 Å. O3 has 2 V at 1.76 and 1.82 Å (135° apart). O4 and O7 have 1 V at 1.66 to 1.69 Å and 2 Ba at 2.68 to 2.77 Å. O6 has 1 V at 1.66 Å and 3 Ba (1 at 2.75, 1 at 2.87 and 1 at 3.26 Å). The shortest V–V distance is 3.31 Å and Ba–V 3.47 Å.", "DFT ends in this structure both from the starting structure and from a learned potential's guess.", "Formation energy: −2.744 eV per atom, from bcc Ba (space group Im-3m), bcc V (space group Im-3m) and O₂ molecules.", "Magnetism: no moments survive from a start with parallel spins.", "Band gap (PBE+D3): 2.99 eV, indirect, from the zone-boundary point k = (0, 0, 0.5) to the zone-boundary point k = (1, 0, 0). The least direct gap is 3.04 eV, at the zone-boundary point k = (0.5, 0.5, −0.5). Here k is in the reciprocal axes of the conventional cell."]}, "run_times": {"this_calculation": ["The learned potential PET-OMat, first guess at the structure, which DFT may not use (40 atoms): 14 s on 4 vCPUs (AMD EPYC).", "PBE+D3 single point, 3 runs (40 atoms): from 9 s (16 k-points, spin-polarised) to 16 s (60 k-points) on 16 vCPUs, summing to 36 s.", "PBE+D3 relaxation, 2 runs (40 atoms): 17 s (18 k-points, 8 steps) and 21 s (12 k-points, 7 steps) on 16 vCPUs.", "PBE+D3 single point with band energies, 3 runs (40 atoms, 18 k-points): from 10 s (bands at 11 k-points) to 16 s (bands at 46 k-points) on 16 vCPUs (AMD EPYC), summing to 38 s.", "s-dftd3, D3 dispersion energies at several volumes (40 atoms): 1 s on 4 vCPUs (AMD EPYC).", "Together these used 31 vCPU-minutes."]}}